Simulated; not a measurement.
{"formula": "CaLaMn2O6", "space_group": "P2_1/m", "property": "relaxed structure and formation energy", "method": {"name": "r²SCAN+U (U = 1.7 eV on Mn)", "program": "dft", "known_error": "On oxides and halides with a U in our tests, it missed measured formation enthalpies by 0.03 eV per atom and volumes by 1% on average. Its competing phases and elements may have used any of our builds. Put on one zero, their energies agreed within 0.13 meV per atom in nine of ten, but about one magnetic run in fifty ended in another state."}, "notes": ["A learned potential took the relaxation's first steps, and DFT finished it. No distortion of lower symmetry was looked for, except any that an order of spins or orbitals brings, so the crystal may be unstable against one.", "The hull is built from a list of measured and predicted phases of these elements, in the same method. Most of those were relaxed by a learned potential and then loosely by DFT, which in a few left the potential's cell as it was.", "The energies of the metals with a U, and of O₂, F₂ and Cl₂, each have a shift that is fitted to measured formation enthalpies.", "The states at the Fermi level are averaged over about 0.1 eV.", "A label such as Mn1 counts that element's sites, in the structure's order.", "The formation energy is relative to fcc Ca, double hcp La, Mn's fitted energy and O₂'s fitted energy.", "r²SCAN+U can choose the wrong magnetic order, or give one to a crystal that really has none."], "caution": "Some of these results are doubtful; see the notes after them.", "structure": {"cell": {"a": 5.415, "b": 7.695, "c": 5.408, "beta": 90.02}, "sites": [["Ca", "2e", 0.0049, 0.25, 0.475], ["La", "2e", 0.4958, 0.25, 0.9798], ["Mn", "2a", 0, 0, 0], ["Mn", "2d", 0.5, 0, 0.5], ["O", "2e", 0.5661, 0.25, 0.4909], ["O", "2e", 0.947, 0.25, 0.0279], ["O", "4f", 0.2238, 0.0413, 0.7228], ["O", "4f", 0.2813, 0.0221, 0.2189]], "relaxed_in": "r²SCAN+U (U = 1.7 eV on Mn)", "before_relaxation": {"source": "a calculated one from the Alexandria database", "space_group": "P2_1/m", "cell": {"a": 5.488, "b": 7.757, "c": 5.511, "beta": 90.38}, "sites": [["Ca", "2e", 0.0075, 0.25, 0.4657], ["La", "2e", 0.4942, 0.25, 0.9688], ["Mn", "2a", 0, 0, 0], ["Mn", "2d", 0.5, 0, 0.5], ["O", "2e", 0.5765, 0.25, 0.5031], ["O", "2e", 0.936, 0.25, 0.0282], ["O", "4f", 0.2188, 0.0445, 0.7173], ["O", "4f", 0.2881, 0.0297, 0.212]]}}, "values": {"formation_energy_eV_per_atom": -2.797, "energy_above_hull_meV_per_atom": 0, "band_gap_eV": 0.0, "states_at_fermi_level_per_eV_per_atom": 0.13, "unenhanced_sommerfeld_coefficient_mJ_per_K2_per_mol_of_atoms": 0.31, "density_g_per_cm3": 5.67, "volume_Å3_per_atom": 11.27, "magnetic_order": "ferromagnetic", "kind_of_order_is_decided_in_this_method": true, "net_moment_μB_per_formula_unit": 7.0, "dimensions_of_bonding": 3, "is_polar": false, "nearest_neighbours_Å": {"Mn–O": 1.93, "Ca–O": 2.38, "La–O": 2.46}, "neighbours": {"Ca": "12 O at 2.38 to 3.09 Å [distorted CaO₁₂ cuboctahedron]", "La": "10 O at 2.46 to 2.98 Å [2 more O at 3.15 Å]", "Mn1 and Mn2": "6 O at 1.93 to 1.96 Å [MnO₆ octahedron]", "O1": "2 Mn at 1.96 Å (159° apart), 1 Ca at 2.38 Å and 2 La at 2.67 and 2.79 Å", "O2": "2 Mn at 1.95 Å (161° apart), 2 Ca at 2.44 and 3.01 Å and 2 La at 2.46 and 2.98 Å", "O3": "2 Mn at 1.95 Å (158° apart), 2 Ca at 2.40 and 2.78 Å and 1 La at 2.58 Å", "O4": "2 Mn at 1.93 and 1.94 Å (163° apart), 2 La at 2.47 and 2.64 Å and 1 Ca at 2.69 Å"}, "shortest_distances_of_other_pairs_Å": {"Ca–Mn": 3.21, "La–Mn": 3.23, "Ca–La": 3.77, "Mn–Mn": 3.83, "La–La": 3.85, "Ca–Ca": 3.86}, "lowest_mixture_of_other_formulas": [{"formula": "CaLa2Mn3O9", "space_group": "Pnma", "share_of_atoms": 0.5, "formation_energy_eV_per_atom": -2.878, "structure_is_by_analogy": true}, {"formula": "Ca2LaMn3O9", "space_group": "Pnma", "share_of_atoms": 0.5, "formation_energy_eV_per_atom": -2.717, "structure_is_by_analogy": true}], "energy_above_that_mixture_meV_per_atom": 0}, "measured": ["Measured on La0.5Ca0.5MnO3 (alloy, orthorhombic perovskite, Pnma): density 5.69 g/cm³ (powder XRD Rietveld)."], "notes_on_the_results": {"notes": ["Through its 12 O, Ca shares faces with 2 Ca, 3 La and 8 Mn, an edge with 1 La, and corners with 4 Ca and 6 La. Through its 10 O, La shares faces with 3 Ca and 4 Mn, edges with 1 Ca, 2 La and 4 Mn, and corners with 6 Ca and 4 La. Through its 6 O, each Mn shares faces with 4 Ca and 2 La, edges with 2 La, and corners with 6 Mn (Mn–O–Mn 158 to 163°).", "Another structure of this formula, one from the Materials Project in space group Pmn2_1, lies 3 meV per atom below the crystal, which counts as a tie, and has nearly the same volume.", "Occupations of the d shells' natural orbitals, out of 1 for each spin, with U = 1.7 eV on Mn: Mn1, majority 1.00, 0.99 × 2, 0.64, 0.63 and minority 0.23 × 2, 0.10 × 3; Mn2, majority 1.00, 0.99 × 2, 0.64, 0.62 and minority 0.24, 0.23, 0.11, 0.10 × 2.", "The electrons with a U may settle in several states, and this is the lowest that a search found in this cell.", "The crystal comes out as a metal with its U, which suits insulators: a U favours moments, and an order of charges or orbitals that would open a gap can be missed."]}, "run_times": {"relaxation_and_ground_state": ["The learned potential PET-OMat, first guess at the structure, which DFT may not use (20 atoms): 7 s on 4 vCPUs (AMD EPYC).", "r²SCAN+U single point, 12 runs (20 atoms, spin-polarised): from 14 s (24 k-points, light settings) to 27 s (36 k-points) on 4 vCPUs, summing to 4.0 min.", "r²SCAN+U single point, 37 runs (spin-polarised): from 7 s (20 atoms, 90 k-points, light settings) to 1.8 min (80 atoms, 100 k-points) on 16 vCPUs, summing to 19 min.", "r²SCAN+U search for the lowest filling of the orbitals, 3 runs (spin-polarised, light settings): from 16 s (20 atoms, 12 k-points) to 3.3 min (40 atoms, 8 k-points) on 4 vCPUs (AMD EPYC), summing to 4.1 min.", "r²SCAN+U relaxation, 10 runs (spin-polarised): from 52 s (20 atoms, 180 k-points, 6 steps) to 7.9 min (80 atoms, 100 k-points, 7 steps) on 16 vCPUs, summing to 26 min.", "r²SCAN+U single point with band energies, 2 runs (20 atoms, 400 k-points, spin-polarised): 56 s (bands at 10 k-points) and 61 s (bands at 260 k-points) on 16 vCPUs.", "Together these used 13 vCPU-hours."]}}